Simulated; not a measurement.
{"formula": "CoRhP", "space_group": "Pnma", "property": "electric field gradients and quadrupole couplings", "method": {"name": "r²SCAN", "program": "dft", "known_error": "In our tests on 74 crystals, none a known magnet or with a U, 83 quadrupole couplings lay typically 10% from the measured ones, but small ones can be far off, and in four salts with nearly degenerate d orbitals Fe's Mössbauer splittings were mostly 1.6 to 3 times too large."}, "notes": ["The gradients are for atoms at rest. Vzz is the tensor's principal value of largest size. A coupling is the size of eQVzz/h, for the isotope's tabulated quadrupole moment Q (Stone, IAEA, INDC(NDS)-0833, 2021).", "The gradients are those of the magnetic state, whose order, uneven filling of the orbitals or slight distortion can give a site a gradient or an asymmetry that the structure's symmetry forbids. Where it makes a site's atoms differ, the largest is given. An NQR line leaves out the hyperfine field of that order, which would split it.", "The remaining notes are on the crystal's structure and ground state.", "r²SCAN puts the magnetic metals Cr, Fe and Co too low in energy beside many of their compounds, so one that has been made can seem unstable, most of all where that element is among its competing phases.", "r²SCAN can give a metal moments that are too large, or that the real one lacks, and can choose the wrong order."], "caution": "Some of these results are doubtful; see the notes after them.", "values": {"sites": {"Co": {"Vzz_1e21_V_per_m2": -1.42, "asymmetry": 0.31, "Vzz_axis": "towards a neighbouring P", "isotope": "59Co", "quadrupole_coupling_size_MHz": 14.4, "highest_NQR_line_MHz": 3.05}, "Rh": {"Vzz_1e21_V_per_m2": 3.3, "asymmetry": 0.66}, "P": {"Vzz_1e21_V_per_m2": -2.28, "asymmetry": 0.35}}}, "structure": {"cell": {"a": 5.805, "b": 3.628, "c": 6.634}, "sites": [["Co", "4c", 0.1386, 0.25, 0.0646], ["Rh", "4c", 0.0395, 0.25, 0.6649], ["P", "4c", 0.2678, 0.25, 0.3753]], "relaxed_in": "r²SCAN", "starting_structure": "a calculated one from the Alexandria database"}, "ground_state": {"method": "r²SCAN", "program": "dft", "energy_above_hull_meV_per_atom": 69, "magnetic_order": "ferromagnetic", "kind_of_order_is_decided_in_this_method": false}, "notes_on_the_results": {"notes": ["By Löwdin's projections, Co's d orbitals hold 8.00 electrons, and dxy + dx²−y² − (dxz + dyz)/2 − dz² is −0.06, with z along the axis of Vzz. These counts move charge from anions to cations, so they compare only between sites with like neighbours, and to about 0.03 electron. A positive imbalance makes Vzz more positive, but uneven p orbitals, which aren't counted, often outweigh it.", "At Rh and P, a coarser mesh of k-points may change the gradient by up to a quarter, or by 0.04 × 10²¹ V/m² where it is small.", "The remaining notes are on the crystal's structure and ground state.", "Another structure of this formula, one built by analogy with a form of NiRhP, in space group P4/nmm, lies 21 meV per atom below the crystal.", "The magnetic order is undecided, since the lowest states are too close to rank with confidence."]}, "run_times": {"this_property": ["r²SCAN single point with electric field gradients, 2 runs (12 atoms, spin-polarised): 74 s (600 k-points) and 96 s (1,344 k-points) on 16 vCPUs (Intel Xeon).", "r²SCAN single point (12 atoms, 720 k-points, spin-polarised): 91 s on 16 vCPUs (Intel Xeon).", "Together these used 70 vCPU-minutes."]}}